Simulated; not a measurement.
{"formula": "TaRh2Zn", "space_group": "Fm-3m", "property": "relaxed structure and formation energy", "method": {"name": "r²SCAN", "program": "dft", "known_error": "On alloys and other crystals with few anions or none in our tests, it missed measured formation enthalpies by 0.05 eV per atom and volumes by 1.5% on average. Its competing phases and elements may have used any of our builds. Put on one zero, their energies agreed within 0.13 meV per atom in nine of ten, but about one magnetic run in fifty ended in another state."}, "notes": ["A learned potential took the relaxation's first steps, and DFT finished it. No distortion of lower symmetry was looked for, except any that an order of spins or orbitals brings, so the crystal may be unstable against one.", "The values with spin–orbit coupling rest on a further run, with no atom moved. All the others leave it out.", "The hull is built from a list of measured and predicted phases of these elements, in the same method. Most of those were relaxed by a learned potential and then loosely by DFT, which in a few left the potential's cell as it was.", "In our tests the cohesive energies of 22 transition metals missed by 0.4 eV per atom on average, and a compound carries its elements' errors in proportion.", "The states at the Fermi level are averaged over about 0.1 eV.", "The formation energy is relative to bcc Ta, fcc Rh and hcp Zn.", "The relaxed crystal is itself among the listed phases, one from the Materials Project."], "structure": {"cell": {"a": 6.156}, "sites": [["Ta", "4a", 0, 0, 0], ["Rh", "8c", 0.25, 0.25, 0.25], ["Zn", "4b", 0.5, 0.5, 0.5]], "relaxed_in": "r²SCAN", "before_relaxation": {"source": "a calculated one from the Open Quantum Materials Database", "space_group": "Fm-3m", "cell": {"a": 6.211}, "sites": [["Ta", "4a", 0, 0, 0], ["Rh", "8c", 0.25, 0.25, 0.25], ["Zn", "4b", 0.5, 0.5, 0.5]]}}, "values": {"formation_energy_eV_per_atom": -0.602, "energy_above_hull_meV_per_atom": 50, "cohesive_energy_eV_per_atom": 5.68, "band_gap_eV": 0.0, "states_at_fermi_level_per_eV_per_atom": 0.67, "unenhanced_sommerfeld_coefficient_mJ_per_K2_per_mol_of_atoms": 1.57, "density_g_per_cm3": 12.87, "volume_Å3_per_atom": 14.58, "magnetic_order": "none", "formation_energy_with_spin_orbit_eV_per_atom": -0.607, "band_gap_with_spin_orbit_eV": 0.0, "states_at_fermi_level_with_spin_orbit_per_eV_per_atom": 0.74, "dimensions_of_bonding": 3, "is_polar": false, "nearest_neighbours_Å": {"Rh–Zn": 2.67, "Ta–Rh": 2.67}, "neighbours": {"Ta": "8 Rh at 2.67 Å and 6 Zn at 3.08 Å", "Rh": "4 Ta at 2.67 Å, 4 Zn at 2.67 Å and 6 Rh at 3.08 Å", "Zn": "8 Rh at 2.67 Å and 6 Ta at 3.08 Å"}, "lowest_mixture_of_other_formulas": [{"formula": "TaRh3Zn2", "space_group": "Cmmm", "share_of_atoms": 0.75, "formation_energy_eV_per_atom": -0.635, "structure_is_from": "Alexandria"}, {"formula": "TaRh2", "space_group": "I4_1/amd", "share_of_atoms": 0.15, "formation_energy_eV_per_atom": -0.633, "structure_is_from": "our own calculations"}, {"formula": "Ta3Rh", "space_group": "Pm-3n", "share_of_atoms": 0.1, "formation_energy_eV_per_atom": -0.364, "structure_is_by_analogy": true}], "energy_above_that_mixture_meV_per_atom": 5}, "notes_on_the_results": {"notes": ["The crystal lies 50 meV per atom above another structure of this formula, one from OQMD in space group I4/mmm. That structure has a formation energy of −0.652 eV per atom and 14.5 Å³ per atom, and is listed with 4 atoms in its primitive cell. On its own mesh of k-points, that structure's gap is zero in r²SCAN.", "No lower state came from starting with parallel or opposed spins."]}, "run_times": {"relaxation_and_ground_state": ["The learned potential PET-MAD, first guess at the structure, which DFT may not use (4 atoms): 13 s on 4 vCPUs (AMD EPYC).", "r²SCAN single point, 10 runs: from 3 s (4 atoms, 8×8×8 k-mesh, light settings) to 20 s (8 atoms, 256 k-points, spin-polarised, light settings) on 4 vCPUs, summing to 1.8 min.", "r²SCAN relaxation, 2 runs (4 atoms): 7 s (9×9×9 k-mesh, 5 steps) and 7 s (15×15×15 k-mesh, 2 steps) on 4 vCPUs (AMD EPYC).", "r²SCAN single point with band energies (4 atoms, 9×9×9 k-mesh, bands at 132 k-points): 6 s on 4 vCPUs (AMD EPYC).", "r²SCAN single point with density of states (4 atoms, 13×13×13 k-mesh): 7 s on 4 vCPUs (AMD EPYC).", "r²SCAN+SOC single point with density of states (4 atoms, 13×13×13 k-mesh): 13 s on 16 vCPUs (Intel Xeon).", "Together these used 13 vCPU-minutes."]}}